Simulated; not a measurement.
{"formula": "BaMn2Sb2", "space_group": "I4/mmm", "property": "relaxed structure and ground state", "method": {"name": "rev-vdW-DF2", "program": "VASP 6.6.1", "in_general": "The crystal is relaxed with density functional theory in VASP, a plane-wave PAW code, using rev-vdW-DF2, a nonlocal van der Waals functional, with spin. DFT starts from a learned potential's guess (PET-MAD or PET-OMat) where that lies near the starting structure, and from the starting structure too where the guess goes far. A few collinear magnetic orders are tried wherever a moment survives, and the relaxation keeps the starting symmetry unless such an order lowers it. All this is at 0 K, for perfectly ordered crystals, without zero-point energy, spin–orbit coupling or a Hubbard U. VASP gives the energies, forces and stresses, and our own optimiser moves the atoms and the cell, with the stress corrected for the finite cutoff.", "caveats": ["This functional's exchange is a GGA's, which makes a magnetic insulator's gap far too narrow, or closes it. In our test rev-vdW-DF2 gave NiCl₂ 1.0 eV, where HSE06 gave 4.2."]}, "notes": ["This functional's exchange is a GGA's, which makes a magnetic insulator's gap far too narrow, or closes it. In our test rev-vdW-DF2 gave NiCl₂ 1.0 eV, where HSE06 gave 4.2."], "structure": {"cell": {"a": 4.336, "c": 13.994}, "sites": [["Ba", "2a", 0, 0, 0], ["Mn", "4d", 0, 0.5, 0.25], ["Sb", "4e", 0, 0, 0.3633]], "relaxed_in": "rev-vdW-DF2", "starting_structure": "a calculated one from the Materials Project", "before_relaxation": {"space_group": "I4/mmm", "cell": {"a": 4.53, "c": 12.944}, "sites": [["Ba", "2a", 0, 0, 0], ["Mn", "4d", 0, 0.5, 0.25], ["Sb", "4e", 0, 0, 0.3638]]}}, "values": {"volume_Å3_per_atom": 26.31, "density_g_per_cm3": 6.19, "formation_energy_eV_per_atom": -0.405, "band_gap_eV": 0.11, "least_direct_gap_eV": 0.28, "magnetic_order": "antiferromagnetic", "net_spin_moment_μB_per_formula_unit": 0.0, "largest_atomic_spin_moment_μB": 3.61}, "notes_on_the_results": {"notes": ["Relaxed BaMn₂Sb₂: space group I4/mmm, 5 atoms in the primitive cell, 26.31 Å³ per atom, 6.19 g/cm³", "Neighbours: Ba has 8 Sb at 3.61 Å. Mn has 4 Sb at 2.69 Å and 4 Mn at 3.07 Å. Sb has 4 Mn at 2.69 Å and 4 Ba at 3.61 Å. The shortest Sb–Sb distance is 3.83 Å.", "Formation energy: −0.405 eV per atom, from bcc Ba (space group Im-3m), antiferromagnetic γ-Mn (space group I4/mmm, not its usual form) and rhombohedral Sb (space group R-3m).", "Magnetism: antiferromagnetic, with no net moment. Spins are opposed in all of the Mn–Mn pairs at 3.07 Å and in none at 4.34 Å. The spins form alternating (101) layers, 2.1 Å apart. The moments within atomic spheres, whose radii are about 0.4 of each atom's shortest bond and so grow with it, are Mn ±3.61 μB.", "This is the lowest state found from 18 collinear starts. On one structure close to the final one, rougher runs with fewer k-points give the states these energies in meV per Mn, by the share of Mn–Mn pairs that are opposed: this order (all at 3.07 Å and all at 7.00 Å), −304; all at 3.07 Å and none at 7.00 Å, −276; half at 3.07 Å and none at 7.00 Å, −187; half at 3.07 Å and half at 7.00 Å, −152; parallel, 0. With each relaxed and with the full k-points, this state lies 276 meV per Mn below parallel spins. The list leaves out further states, from +1.2 up.", "Band gap (rev-vdW-DF2): 0.11 eV, indirect, from a point near k = (0.03, 0.03, 0) to a point near k = (0, 0, 0.56). At their nearest, the two edges' k-points lie 0.26 Å⁻¹ apart. The least direct gap is 0.28 eV, at a point near k = (0, 0, 0.19). Here k is in the reciprocal axes of the conventional cell."]}, "run_times": {"this_calculation": ["VASP, rev-vdW-DF2 single point, 26 runs (spin-polarised): from 49 s (5 atoms, 32 k-points, light settings) to 6.4 min (10 atoms, 128 k-points, light settings) on 16 vCPUs, summing to 69 min.", "The learned potential PET-OMat, finite-difference Hessian to precondition DFT's relaxation, 6 runs (5 atoms): 8 to 11 s each on 4 vCPUs (AMD EPYC), summing to 59 s.", "VASP, rev-vdW-DF2 relaxation, 6 runs (5 atoms, spin-polarised): from 3.0 min (72 k-points, 3 steps) to 6.3 min (400 k-points, 4 steps) on 16 vCPUs, summing to 25 min.", "VASP, rev-vdW-DF2 single point with band energies (5 atoms, 147 k-points, bands at 121 k-points, spin-polarised): 4.4 min on 16 vCPUs (AMD EPYC).", "Together these used 26 vCPU-hours."]}}